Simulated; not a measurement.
{"formula": "Ba(OH)I", "space_group": "Pnma", "property": "point defect", "of": {"defect": "interstitial H"}, "method": {"name": "r²SCAN+rVV10 supercell at one k-point, searched from several starting structures in PBEsol, relaxed in VASP, given its energies by single points in our DFT code, corrected for its size, and set against HSE06's band edges", "program": "VASP 6.6.1 for the supercells' structures, with our DFT code for their energies, our DFT code for the band edges and the permittivity, and pydefect 0.10.1 for the correction", "known_error": "Hydrogen's levels were 0.07 eV from measured ones on average in eight semiconductors, though in wide gaps it came out deep where a shallow state is also seen; formation energies were 0.5 eV off for Schottky and Frenkel pairs, nearly all in halides, and a like calculation of neutral oxygen vacancies was 0.8 eV off. All those tests but the oxygen vacancies' had VASP's energies for the supercells, and not our DFT code's. The cells weren't relaxed again in our DFT code, which would usually change the energies only slightly."}, "notes": ["Charges from +1 to −1 were calculated, in a supercell of 64 atoms whose images lie 12.0 Å apart. There, at one mean-value k-point, away from Γ, VASP relaxed ten defect structures with PBEsol, and then, with r²SCAN+rVV10, the best at each charge that the defect held. A relaxation stops, often at its first step in the second functional, once it is predicted to gain under 4 meV more in the first or 8 meV in the second, and that gain is counted. One that runs out of steps may have up to 50 meV left. The size correction (after Kumagai and Oba) uses a static permittivity of 7.2 to 9.9 by axis.", "Only its likeliest places were calculated, so a lower one may have been missed. Only the nearest neighbours are listed, so longer bonds may be left out. HSE06 often makes so wide a gap too narrow, by a few tenths of an eV or, in the widest, by over 2 eV, so levels may lie further from one edge or both than is given, and one just inside the true gap may be missed. The edges' error also passes into the formation energies of charged states, and of those with a shallow or localised carrier.", "The remaining notes are on the crystal's structure and ground state.", "The gap in r²SCAN+rVV10 is typically 20 to 30% too narrow, by our tests.", "With spin–orbit coupling a gap in r²SCAN+rVV10 is usually too narrow, so it needn't be nearer the real one than the gap without."], "values": {"host_band_gap_eV": 5.27, "stable_charges": [1, -1], "transition_levels": [{"charges": "+1/-1", "above_valence_band_eV": 3.38, "below_conduction_band_eV": 1.89}], "formation_energy_with_fermi_level_at_valence_band_top_eV": {"+1": -1.34, "0": 2.88, "-1": 5.42}, "formation_energy_with_fermi_level_in_mid_gap_eV": 1.29, "growth_for_these_energies": {"favours_the_defect": "most", "chemical_potentials_from_elements_at_0_K_eV": {"H": -0.71}, "in_equilibrium_with": ["H₂ gas at 1000 K and 1 bar"]}, "opposite_growth": {"chemical_potentials_from_elements_at_0_K_eV": {"H": -1.45}, "in_equilibrium_with": ["I₂ gas at 1000 K and 1 bar", "solid Ba₂OI₂ from the Materials Project", "solid Ba₅I₂O₁₂ from the Materials Project"], "adds_to_formation_energy_eV": 0.74}}, "structure": {"cell": {"a": 7.981, "b": 4.481, "c": 11.002}, "sites": [["Ba", "4c", 0.1884, 0.25, 0.0813], ["O", "4c", 0.3676, 0.25, 0.4646], ["H", "4c", 0.285, 0.25, 0.4005], ["I", "4c", 0.4695, 0.25, 0.8195]], "relaxed_in": "r²SCAN+rVV10", "starting_structure": "a calculated one from the Materials Project"}, "ground_state": {"method": "r²SCAN+rVV10", "program": "our DFT code", "energy_above_hull_meV_per_atom": 0, "magnetic_order": "none"}, "notes_on_the_results": {"notes": ["Aligned by the mean electrostatic potential, HSE06's valence-band top lies 0.43 eV below r²SCAN+rVV10's, and its conduction-band bottom 0.15 eV above r²SCAN+rVV10's, whose gap is 4.70 eV with the supercell's settings. These values leave out spin–orbit coupling, which narrows the ground state's gap by 0.28 eV. Unless it is said below, a deep level stays put while those edges move, so its depth changes by that edge's shift.", "The formation energies and levels are from single points in our DFT code with r²SCAN+rVV10, at the same k-point, on the structures that VASP relaxed: the perfect cell's and the defect's at charges of +1, 0 and −1. The elements' energies are our DFT code's too, as the chemical potentials are. The structures, the spins and the orbitals that decide which states count are VASP's. So are r²SCAN's own gap and band edges above.", "The level (+1/−1) takes more than one electron at once (negative U), and there the charge 0 lies 0.84 eV higher.", "At a charge of +1, it has 2 O at 1.13 to 1.30 Å, and 2 H atoms have moved 0.7 to 0.8 Å towards it. At a charge of −1, it has 1 H at 1.29 Å.", "H₂, I₂ and O₂ are taken as no richer than at 1000 K and 1 bar, and all else is at 0 K. Steam and hydrogen's other gaseous compounds are counted only as solids at 0 K, so in a crystal that hydrogen reduces easily the true formation energy is higher. With the Fermi level less than 1.34 eV above the valence-band top its energy is below zero, so it would form until it had pushed the Fermi level back."]}, "run_times": {"this_property": ["Our DFT code, r²SCAN single point, 2 runs (16 atoms): 10 s (30 k-points) and 23 s (108 k-points) on 4 vCPUs (AMD EPYC).", "Our DFT code, r²SCAN single point with band energies (16 atoms, 30 k-points, bands at 66 k-points): 23 s on 16 vCPUs (Intel Xeon).", "Our DFT code, r²SCAN single point with band energies, 2 runs (16 atoms, 30 k-points): 13 s (bands at 6 k-points) and 14 s (bands at 9 k-points) on 4 vCPUs (AMD EPYC).", "Our DFT code, HSE06 single point with band energies (16 atoms, 20 k-points, bands at 2 k-points): 66 s on 16 vCPUs (AMD EPYC).", "Our DFT code, r²SCAN single point with band energies (16 atoms, 72 k-points, bands at 4 k-points): 18 s on 4 vCPUs (Intel Xeon).", "Our DFT code, r²SCAN DFPT Γ-point phonons, permittivity and Born charges with their ground state (16 atoms, 30 k-points, further k-points of its own for the field's response): 44 s on 16 vCPUs (AMD EPYC).", "pydefect, finite-size charge corrections, 12 runs: 2 to 3 s each on 4 vCPUs (AMD EPYC), summing to 35 s.", "Our DFT code, r²SCAN+rVV10 single point, 4 runs (1 k-point): from 38 s (65 atoms, charged cell) to 2.2 min (65 atoms, spin-polarised) on 4 vCPUs (Intel Xeon), summing to 5.0 min.", "Our DFT code, r²SCAN+rVV10 single point with band energies (16 atoms, 72 k-points, bands at 4 k-points): 48 s on 4 vCPUs (Intel Xeon).", "Its runs, timed or not, include those on the perfect crystal, and any on an element, but not those behind its hull of competing phases."]}}